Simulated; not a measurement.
{"formula": "Ta5NbRu4", "space_group": "C2/m", "property": "plasma frequency and Fermi velocity", "method": {"name": "r²SCAN", "program": "The DFT code and BoltzTraP2 26.3.1", "known_error": "In our tests on 28 metals, its plasma frequencies missed the measured ones by 13% in the median and were mostly too high, most of all in the magnets Fe and FeSn, at 1.7 and 2.6 times the measured."}, "notes": ["BoltzTraP2 interpolated the bands from 7676 irreducible k-points. The sums over the Fermi surface are at 300 K, without spin–orbit coupling. The plasma frequency is Drude's, unscreened. All electrons are taken to have one mean free path λ, which isn't calculated. Correlations that make electrons heavier are left out."], "structure": {"cell": {"a": 13.55, "b": 4.497, "c": 5.477, "beta": 105.66}, "sites": [["Ta", "2a", 0, 0, 0], ["Ta", "4i", 0.1997, 0, 0.2981], ["Ta", "4i", 0.401, 0, 0.1016], ["Nb", "2c", 0, 0, 0.5], ["Ru", "4i", 0.2038, 0, 0.8017], ["Ru", "4i", 0.3962, 0, 0.5907]], "relaxed_in": "r²SCAN", "starting_structure": "a calculated one from the Alexandria database"}, "values": {"plasma_frequency_eV": 3.53, "rms_fermi_velocity_1e5_m_per_s": 3.28, "resistivity_times_mean_free_path_1e-16_ohm_m2": 15.3, "lowest_plasma_frequency_eV": 2.82, "highest_plasma_frequency_eV": 4.27, "resistivity_times_mean_free_path_along_best_axis_1e-16_ohm_m2": 10.8, "resistivity_times_mean_free_path_along_worst_axis_1e-16_ohm_m2": 22.2}, "ground_state": {"method": "r²SCAN", "program": "dft", "energy_above_hull_meV_per_atom": 55, "magnetic_order": "none"}, "notes_on_the_results": {"notes": ["The plasma frequency is 4.27 eV along c, 3.33 along b and 2.82 normal to the bc plane, with a root mean square of 3.53. On their own k-mesh, these sums have 0.71 states per eV and atom at the Fermi level.", "The resistivity times λ is 10.8 × 10⁻¹⁶ Ω m² along c, 16.9 along b and 22.2 normal to the bc plane, with a harmonic mean of 15.3."]}, "run_times": {"this_property": ["r²SCAN single point with band energies, 17 runs (10 atoms, 315 k-points): from 11 s (bands at 403 k-points) to 36 s (bands at 1,097 k-points) on 16 vCPUs, summing to 6.4 min.", "BoltzTraP2, band interpolation and Boltzmann transport, 4 runs (10 atoms, 9 bands): from 8 s (164 irreducible k-points) to 60 s (2,806 irreducible k-points) on 4 vCPUs (AMD EPYC), summing to 89 s.", "BoltzTraP2, band interpolation and Boltzmann transport (10 atoms, 9 bands, 7,676 irreducible k-points): 2.7 min on 32 vCPUs (AMD EPYC).", "Together these used 3.2 vCPU-hours."]}}